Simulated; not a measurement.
{"formula": "CsBa(O2)2", "space_group": "I4_1/amd", "property": "relaxed structure and formation energy", "method": {"name": "r²SCAN", "program": "dft", "known_error": "On oxides and halides in our tests, it missed measured formation enthalpies by 0.07 eV per atom and volumes by 1% on average. Its competing phases and elements may have used any of our builds. Put on one zero, their energies agreed within 0.13 meV per atom in nine of ten, but about one magnetic run in fifty ended in another state."}, "notes": ["A learned potential took the relaxation's first steps, and DFT finished it. No distortion of lower symmetry was looked for, except any that an order of spins or orbitals brings, so the crystal may be unstable against one.", "The hull is built from a list of measured and predicted phases of these elements, in the same method. Most of those were relaxed by a learned potential and then loosely by DFT, which in a few left the potential's cell as it was.", "The states at the Fermi level are averaged over about 0.1 eV.", "The formation energy is relative to bcc Cs, bcc Ba and O₂ molecules.", "Our list of phases has no other structure of this formula, so none was compared.", "r²SCAN can give a metal moments that are too large, or that the real one lacks, and can choose the wrong order."], "caution": "Some of these results are doubtful; see the notes after them.", "structure": {"origin_choice": 2, "cell": {"a": 6.56, "c": 11.287}, "sites": [["Cs", "4a", 0, 0.75, 0.125], ["Ba", "4b", 0, 0.25, 0.375], ["O", "16h", 0, 0.1446, 0.6133]], "relaxed_in": "r²SCAN", "before_relaxation": {"source": "a calculated one from the Alexandria database", "space_group": "I4_1/amd", "origin_choice": 2, "cell": {"a": 6.643, "c": 11.492}, "sites": [["Cs", "4a", 0, 0.75, 0.125], ["Ba", "4b", 0, 0.25, 0.375], ["O", "16h", 0, 0.1442, 0.6117]]}}, "values": {"formation_energy_eV_per_atom": -1.46, "energy_above_hull_meV_per_atom": 62, "cohesive_energy_eV_per_atom": 3.81, "band_gap_eV": 0.0, "states_at_fermi_level_per_eV_per_atom": 0.47, "unenhanced_sommerfeld_coefficient_mJ_per_K2_per_mol_of_atoms": 1.1, "density_g_per_cm3": 4.57, "volume_Å3_per_atom": 20.24, "magnetic_order": "ferromagnetic", "kind_of_order_is_decided_in_this_method": true, "net_moment_μB_per_formula_unit": 1.0, "dimensions_of_bonding": 3, "is_polar": false, "nearest_neighbours_Å": {"O–O": 1.38, "Ba–O": 2.59, "Cs–O": 3.03}, "neighbours": {"Cs": "12 O (4 at 3.03 and 8 at 3.35 Å)", "Ba": "8 O (4 at 2.59 and 4 at 2.78 Å)", "O": "1 O at 1.38 Å, 2 Ba at 2.59 and 2.78 Å and 3 Cs (1 at 3.03 and 2 at 3.35 Å)"}, "lowest_mixture_of_other_formulas": [{"formula": "BaO2", "space_group": "I4/mmm", "share_of_atoms": 0.5, "formation_energy_eV_per_atom": -2.087, "structure_is_from": "the Materials Project"}, {"formula": "CsO2", "space_group": "C2/c", "share_of_atoms": 0.5, "formation_energy_eV_per_atom": -0.957, "structure_is_from": "our own calculations"}], "energy_above_that_mixture_meV_per_atom": 62}, "notes_on_the_results": {"notes": ["Through its 8 O, Ba shares edges with 4 Ba. That count leaves out Cs.", "The relaxed crystal is itself among the listed phases, one from Alexandria.", "The crystal's O₂ or O₃ groups have unpaired electrons, which r²SCAN spreads into a band. The superoxides of K, Rb and Cs are really insulators (Kováčik et al., 2012, arXiv:1206.1423), and this crystal may well be one too."]}, "run_times": {"relaxation_and_ground_state": ["The learned potential PET-MAD, first guess at the structure, which DFT may not use (12 atoms): 17 s on 4 vCPUs (AMD EPYC).", "r²SCAN single point, 10 runs (12 atoms): from 6 s (75 k-points, light settings) to 43 s (200 k-points, spin-polarised) on 4 vCPUs (Intel Xeon), summing to 2.5 min.", "r²SCAN single point, 4 runs (spin-polarised): from 10 s to 17 s (both of those: 12 atoms, 432 k-points) on 16 vCPUs, summing to 51 s.", "r²SCAN relaxation, 2 runs (12 atoms, spin-polarised, 5 steps): 12 s (200 k-points) and 46 s (432 k-points) on 16 vCPUs (Intel Xeon).", "r²SCAN single point with band energies, 3 runs (12 atoms, 432 k-points, spin-polarised): from 8 s (bands at 15 k-points) to 34 s (bands at 90 k-points) on 16 vCPUs, summing to 56 s.", "Together these used 55 vCPU-minutes."]}}